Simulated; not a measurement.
{"material": "Cr(110) on CaMoO₄(001) (scheelite structure)", "family": "metal films on oxides and halides", "design": {"metal": "Cr(110)", "substrate": "CaMoO4(001)"}, "interface": "Cr(110) on CaMoO₄(001) (scheelite structure)", "metal_structure": "bcc", "model": "A clean film on a clean face, at 0 K. It is strained to a common cell with at least six of its atoms to a layer, and never to a smaller one or a multiple of that, even where the two lattices match, so it usually meets the face at many different sites. The work of adhesion is the work to part them, or twice the metal's surface energy if that is less. The contact angle follows from it by the Young–Dupré equation.", "method": "r²SCAN+rVV10 with PAW at 450 eV, in our DFT code. The learned potential PET-MAD searched for the face's reconstruction and the film's placing, and DFT relaxed the lowest that it found, with the ceramic's lower half held and the film's outer layers rigid. There is no dipole correction. Each material's crystal and surface energy, and an insulator's band edges, were calculated once beforehand, and aren't among this design's timed runs.", "check_against_measurements": {"summary": "The work of adhesion was compared with published wetting, mostly read at second hand (Harding 1970, Ogino 1973, Li 1992, Gladkikh 2015, and others). Nearly all is of liquid drops, whose works were divided by 0.78, the median ratio of the liquids' measured tensions to the calculated surface energies. On 46 pairs, changes were 0.73 J/m² off, against 0.84 for predicting none, but changes of substrate alone were no better than predicting none, and Fe, Co and Ni on silica came out about 1 J/m² too low. So the least change is supported only for a change of metal. A single contact angle, fitted to all pairs, does better, at 0.60. Pairs that reacted in the laboratory were left out, though some are allowed here, such as Ti on MgO. The angle was not scored, and the height and the barrier are unchecked. Three pairs that were found later, on Y₂O₃ and BaTiO₃, were missed by 0.4 to 0.6 J/m², and leave those figures nearly as they are. Only 16 of the listed crystals were compared, so the rest are unchecked, as are films of Sb, Bi and compounds.", "properties": {"work of adhesion": {"bar": "missed, with an error in a change of 0.73 J/m² where at most 0.45 was allowed, and 73% of signs right where 80% were needed", "least_change_taken_as_resolved": "0.8 J/m²"}}, "failed": {"a work of adhesion's change between two substrates": "an error in a change of 0.68 J/m², against a bar of 0.45 and 0.60 for predicting no change"}}, "warnings": ["A barrier below about 1 eV may be no barrier at all, since r²SCAN's Fermi level stops near its own conduction edge, which lies up to 0.8 eV below HSE06's.", "This method makes chromium far too magnetic, with 2.4 to 2.8 μB inside test films and a lattice constant of 2.945 Å in our DFT code, and 2.7 μB and 2.950 Å for the crystal in VASP, against a measured 0.62 μB and 2.884 Å (as quoted by Harris-Lee et al. 2021, arXiv:2103.02532). Held nonmagnetic, in cells of other strains, its surface energy was a quarter higher, and its work to part about 0.1 J/m² higher on three oxides and 1.0 higher on one nitride. So its values needn't be real chromium's.", "The pair was screened for reactions by a potential with no spin, which can miss this metal's.", "There is no Hubbard U, and no spin unless the metal is a magnet, so electrons that pass to the oxide's cations are poorly described."], "caution": "Some of these results are doubtful; see the notes after them.", "work_of_adhesion_J_per_m2": 1.82, "work_to_part_J_per_m2": 1.82, "work_to_part_before_sides_relax_J_per_m2": 3.33, "work_to_part_by_PET_MAD_J_per_m2": 1.8, "given_back_as_sides_relax_J_per_m2": {"film": 0.1, "ceramic": 1.42}, "contact_angle_degrees": 115, "metal_surface_energy_J_per_m2": 3.13, "ceramic_surface_energy_mean_of_both_faces_J_per_m2": 0.72, "first_layer_above_highest_ceramic_atom_angstrom": 1.42, "first_layer_to_nearest_ceramic_atom": {"Cr–O": {"least_angstrom": 1.9, "mean_angstrom": 2.18, "film_atoms": 18, "film_atoms_near_the_least": 15, "near_means_within_angstrom": 0.35}, "Cr–Ca": {"least_angstrom": 2.94, "mean_angstrom": 3.51, "film_atoms": 18, "film_atoms_near_the_least": 6, "near_means_within_angstrom": 0.35}, "Cr–Mo": {"least_angstrom": 2.64, "mean_angstrom": 3.28, "film_atoms": 18, "film_atoms_near_the_least": 6, "near_means_within_angstrom": 0.35}}, "in_the_top_angstrom_of_a_cell_of_the_bare_face": "2 O and 1 Mo", "area_angstrom2": 108.2, "film_principal_strains": [0.0198, -0.0385], "angle_as_laid_between_film_shortest_in_plane_bond_and_face_shortest_repeat_degrees": 0.0, "k_mesh": [5, 2, 1], "electron_barrier_with_HSE06_edges_eV": 0.58, "ceramic_HSE06_gap_on_its_mesh_eV": 4.86, "barrier_range_over_the_middle_atoms_eV": 0.46, "barrier_definition": "The bulk's HSE06 conduction edge, lined up on the electrostatic potential at the slab's middle atoms, less the slab's r²SCAN+rVV10 Fermi level. The range is the span of those atoms' line-ups. That span is between single sites of a thin, relaxed slab, and isn't the mean's error. In 173 test designs the innermost atoms alone moved the mean by at most about 0.25 eV.", "bulk_HSE06_and_r2SCAN_edges_seconds_on_16_CPUs": 61, "crystals": ["CaMoO₄ is indexed in I41/a, with a = 5.202 Å, c = 11.306 Å, as DFT relaxed it. It started from the Crystallography Open Database's entry 1570754, which PET-MAD relaxed first."], "structure_relaxed_by_PET_MAD": {"cell_angstrom": [[5.202, 0.0, 0.0], [0.0, 20.808, 0.0], [0.0, 0.0, 29.062]], "elements": ["O", "O", "O", "O", "O", "O", "O", "O", "Ca", "Ca", "Ca", "Ca", "Mo", "Mo", "Mo", "Mo", "O", "O", "O", "O", "O", "O", "O", "O", "O", "O", "O", "O", "O", "O", "O", "O", "Ca", "Ca", "Ca", "Ca", "Mo", "Mo", "Mo", "Mo", "O", "O", "O", "O", "O", "O", "O", "O", "O", "O", "O", "O", "O", "O", "O", "O", "Ca", "Ca", "Ca", "Ca", "Mo", "Mo", "Mo", "Mo", "O", "O", "O", "O", "O", "O", "O", "O", "O", "O", "O", "O", "O", "O", "O", "O", "Ca", "Ca", "Ca", "Ca", "Mo", "Mo", "Mo", "Mo", "O", "O", "O", "O", "O", "O", "O", "O", "Cr", "Cr", "Cr", "Cr", "Cr", "Cr", "Cr", "Cr", "Cr", "Cr", "Cr", "Cr", "Cr", "Cr", "Cr", "Cr", "Cr", "Cr", "Cr", "Cr", "Cr", "Cr", "Cr", "Cr", "Cr", "Cr", "Cr", "Cr", "Cr", "Cr", "Cr", "Cr", "Cr", "Cr", "Cr", "Cr", "Cr", "Cr", "Cr", "Cr", "Cr", "Cr", "Cr", "Cr", "Cr", "Cr", "Cr", "Cr", "Cr", "Cr", "Cr", "Cr", "Cr", "Cr", "Cr", "Cr", "Cr", "Cr", "Cr", "Cr", "Cr", "Cr", "Cr", "Cr", "Cr", "Cr", "Cr", "Cr", "Cr", "Cr", "Cr", "Cr"], "positions_angstrom": [[0.867, 3.76, 5.501], [0.867, 8.962, 5.501], [0.867, 14.164, 5.501], [0.867, 19.366, 5.501], [4.338, 1.443, 5.5], [4.338, 6.645, 5.5], [4.338, 11.847, 5.5], [4.338, 17.049, 5.5], [2.602, -0.0, 6.517], [2.602, 5.202, 6.517], [2.602, 10.404, 6.517], [2.602, 15.606, 6.517], [0.002, 2.601, 6.484], [0.002, 7.803, 6.484], [0.002, 13.005, 6.484], [0.002, 18.207, 6.484], [3.912, 3.489, 7.385], [3.912, 8.691, 7.385], [3.912, 13.893, 7.385], [3.912, 19.095, 7.385], [1.293, 1.712, 7.385], [1.293, 6.914, 7.385], [1.293, 12.116, 7.385], [1.293, 17.318, 7.385], [1.252, 4.361, 8.304], [1.252, 9.563, 8.304], [1.252, 14.765, 8.304], [1.252, 19.967, 8.304], [3.952, 0.84, 8.304], [3.952, 6.042, 8.304], [3.952, 11.244, 8.304], [3.952, 16.446, 8.304], [2.602, 2.601, 9.239], [2.602, 7.803, 9.239], [2.602, 13.005, 9.239], [2.602, 18.207, 9.239], [0.001, 20.808, 9.254], [0.001, 5.202, 9.254], [0.001, 10.404, 9.254], [0.001, 15.606, 9.254], [4.408, 3.94, 10.218], [4.408, 9.142, 10.218], [4.408, 14.344, 10.218], [4.408, 19.546, 10.218], [0.794, 1.262, 10.218], [0.794, 6.464, 10.218], [0.794, 11.666, 10.218], [0.794, 16.868, 10.218], [3.377, 1.235, 11.309], [3.401, 6.481, 11.209], [3.444, 11.75, 11.124], [3.427, 16.898, 11.138], [1.794, 3.87, 11.181], [1.797, 9.083, 11.158], [1.828, 14.398, 11.297], [1.739, 19.532, 11.114], [-0.042, 2.625, 12.129], [0.006, 7.772, 12.106], [0.065, 13.013, 12.084], [-0.015, 18.203, 12.07], [2.439, 20.792, 12.127], [2.583, 5.174, 12.088], [2.645, 10.411, 11.978], [2.736, 15.64, 12.16], [3.801, 4.37, 13.101], [3.917, 9.677, 12.97], [4.119, 14.896, 12.986], [3.524, 19.816, 13.206], [1.121, 0.75, 13.035], [1.295, 5.923, 13.053], [1.417, 11.208, 12.976], [1.651, 16.636, 13.235], [1.138, 3.265, 14.383], [1.18, 8.406, 14.438], [1.66, 14.029, 14.194], [1.091, 19.028, 14.098], [3.675, 1.711, 14.299], [3.826, 6.979, 14.242], [4.261, 12.529, 14.55], [4.079, 17.426, 14.178], [4.937, 20.696, 14.809], [5.182, 5.177, 14.812], [5.298, 10.442, 14.72], [5.398, 15.678, 14.802], [2.449, 2.459, 15.37], [2.697, 7.882, 15.269], [2.716, 13.098, 15.293], [2.551, 18.211, 14.732], [1.265, 1.058, 16.176], [1.582, 6.339, 16.252], [1.829, 11.555, 15.659], [2.025, 17.008, 16.244], [3.452, 3.966, 16.185], [3.473, 9.495, 15.643], [3.847, 14.707, 16.257], [3.186, 19.463, 16.186], [1.041, 2.453, 17.687], [2.813, 0.34, 17.418], [4.484, 4.756, 17.737], [0.942, 9.353, 17.786], [2.787, 7.094, 17.612], [4.495, 11.753, 17.774], [0.926, 16.355, 17.7], [2.657, 13.975, 17.608], [4.499, 18.857, 17.571], [3.614, 2.506, 17.634], [0.194, 0.213, 17.73], [1.86, 4.649, 17.485], [3.623, 9.317, 17.529], [0.167, 6.921, 17.568], [1.807, 11.75, 17.562], [3.635, 16.362, 17.513], [0.084, 14.139, 17.587], [1.86, 18.635, 17.499], [2.714, 3.623, 19.561], [4.48, 1.289, 19.549], [1.013, 5.944, 19.526], [2.726, 10.55, 19.509], [4.456, 8.213, 19.556], [0.993, 12.895, 19.561], [2.744, 17.521, 19.48], [4.425, 15.188, 19.523], [1.039, 19.828, 19.496], [1.919, 1.334, 19.546], [3.598, 19.802, 19.496], [0.146, 3.641, 19.55], [1.862, 8.254, 19.533], [3.608, 5.91, 19.545], [0.119, 10.555, 19.511], [1.836, 15.22, 19.531], [3.589, 12.862, 19.533], [0.116, 17.52, 19.507], [0.996, 2.468, 21.479], [2.73, 0.156, 21.479], [4.464, 4.78, 21.479], [0.996, 9.404, 21.479], [2.73, 7.092, 21.479], [4.464, 11.716, 21.479], [0.996, 16.34, 21.479], [2.73, 14.028, 21.479], [4.464, 18.652, 21.479], [3.598, 2.468, 21.479], [0.13, 0.156, 21.479], [1.864, 4.78, 21.479], [3.598, 9.404, 21.479], [0.13, 7.092, 21.479], [1.864, 11.716, 21.479], [3.598, 16.34, 21.479], [0.13, 14.028, 21.479], [1.864, 18.652, 21.479], [2.73, 3.624, 23.562], [4.464, 1.312, 23.562], [0.996, 5.936, 23.562], [2.73, 10.56, 23.562], [4.464, 8.248, 23.562], [0.996, 12.872, 23.562], [2.73, 17.496, 23.562], [4.464, 15.184, 23.562], [0.996, 19.808, 23.562], [1.864, 1.312, 23.562], [3.598, 19.808, 23.562], [0.13, 3.624, 23.562], [1.864, 8.248, 23.562], [3.598, 5.936, 23.562], [0.13, 10.56, 23.562], [1.864, 15.184, 23.562], [3.598, 12.872, 23.562], [0.13, 17.496, 23.562]]}, "structure_relaxed_by_DFT": {"cell_angstrom": [[5.202, 0.0, 0.0], [0.0, 20.808, 0.0], [0.0, 0.0, 29.062]], "elements": ["O", "O", "O", "O", "O", "O", "O", "O", "Ca", "Ca", "Ca", "Ca", "Mo", "Mo", "Mo", "Mo", "O", "O", "O", "O", "O", "O", "O", "O", "O", "O", "O", "O", "O", "O", "O", "O", "Ca", "Ca", "Ca", "Ca", "Mo", "Mo", "Mo", "Mo", "O", "O", "O", "O", "O", "O", "O", "O", "O", "O", "O", "O", "O", "O", "O", "O", "Ca", "Ca", "Ca", "Ca", "Mo", "Mo", "Mo", "Mo", "O", "O", "O", "O", "O", "O", "O", "O", "O", "O", "O", "O", "O", "O", "O", "O", "Ca", "Ca", "Ca", "Ca", "Mo", "Mo", "Mo", "Mo", "O", "O", "O", "O", "O", "O", "O", "O", "Cr", "Cr", "Cr", "Cr", "Cr", "Cr", "Cr", "Cr", "Cr", "Cr", "Cr", "Cr", "Cr", "Cr", "Cr", "Cr", "Cr", "Cr", "Cr", "Cr", "Cr", "Cr", "Cr", "Cr", "Cr", "Cr", "Cr", "Cr", "Cr", "Cr", "Cr", "Cr", "Cr", "Cr", "Cr", "Cr", "Cr", "Cr", "Cr", "Cr", "Cr", "Cr", "Cr", "Cr", "Cr", "Cr", "Cr", "Cr", "Cr", "Cr", "Cr", "Cr", "Cr", "Cr", "Cr", "Cr", "Cr", "Cr", "Cr", "Cr", "Cr", "Cr", "Cr", "Cr", "Cr", "Cr", "Cr", "Cr", "Cr", "Cr", "Cr", "Cr"], "positions_angstrom": [[0.867, 3.76, 5.501], [0.867, 8.962, 5.501], [0.867, 14.164, 5.501], [0.867, 19.366, 5.501], [4.338, 1.443, 5.5], [4.338, 6.645, 5.5], [4.338, 11.847, 5.5], [4.338, 17.049, 5.5], [2.602, -0.0, 6.517], [2.602, 5.202, 6.517], [2.602, 10.404, 6.517], [2.602, 15.606, 6.517], [0.002, 2.601, 6.484], [0.002, 7.803, 6.484], [0.002, 13.005, 6.484], [0.002, 18.207, 6.484], [3.912, 3.489, 7.385], [3.912, 8.691, 7.385], [3.912, 13.893, 7.385], [3.912, 19.095, 7.385], [1.293, 1.712, 7.385], [1.293, 6.914, 7.385], [1.293, 12.116, 7.385], [1.293, 17.318, 7.385], [1.252, 4.361, 8.304], [1.252, 9.563, 8.304], [1.252, 14.765, 8.304], [1.252, 19.967, 8.304], [3.952, 0.84, 8.304], [3.952, 6.042, 8.304], [3.952, 11.244, 8.304], [3.952, 16.446, 8.304], [2.602, 2.601, 9.239], [2.602, 7.803, 9.239], [2.602, 13.005, 9.239], [2.602, 18.207, 9.239], [0.001, 20.808, 9.254], [0.001, 5.202, 9.254], [0.001, 10.404, 9.254], [0.001, 15.606, 9.254], [4.408, 3.94, 10.218], [4.408, 9.142, 10.218], [4.408, 14.344, 10.218], [4.408, 19.546, 10.218], [0.794, 1.262, 10.218], [0.794, 6.464, 10.218], [0.794, 11.666, 10.218], [0.794, 16.868, 10.218], [3.392, 1.243, 11.238], [3.393, 6.474, 11.136], [3.461, 11.716, 11.041], [3.43, 16.865, 11.084], [1.787, 3.905, 11.134], [1.778, 9.099, 11.076], [1.823, 14.384, 11.198], [1.731, 19.558, 11.072], [-0.026, 2.628, 12.223], [0.005, 7.765, 12.134], [0.075, 13.017, 12.113], [-0.007, 18.199, 12.049], [2.472, 20.804, 12.094], [2.583, 5.191, 12.066], [2.648, 10.401, 11.921], [2.717, 15.613, 12.112], [3.829, 4.391, 13.032], [3.897, 9.63, 12.902], [4.076, 14.854, 12.959], [3.588, 19.811, 13.113], [1.218, 0.8, 13.072], [1.308, 5.961, 13.025], [1.446, 11.226, 12.915], [1.61, 16.635, 13.144], [1.218, 3.372, 14.232], [1.224, 8.493, 14.183], [1.586, 14.014, 14.014], [1.115, 19.039, 13.978], [3.787, 1.766, 14.178], [3.839, 6.962, 14.099], [4.146, 12.366, 14.198], [4.065, 17.379, 13.988], [4.948, 20.687, 14.739], [5.164, 5.172, 14.771], [5.295, 10.431, 14.635], [5.372, 15.663, 14.75], [2.433, 2.378, 15.208], [2.662, 7.883, 15.078], [2.727, 13.071, 15.045], [2.55, 18.144, 14.598], [1.216, 1.076, 16.12], [1.62, 6.474, 16.122], [1.728, 11.634, 15.552], [1.894, 17.016, 16.041], [3.413, 3.973, 16.112], [3.556, 9.4, 15.539], [3.765, 14.467, 16.041], [3.091, 19.394, 16.054], [0.981, 2.48, 17.638], [2.711, 0.266, 17.377], [4.5, 4.803, 17.645], [0.962, 9.405, 17.687], [2.746, 7.098, 17.637], [4.416, 11.722, 17.677], [0.892, 16.362, 17.604], [2.64, 14.026, 17.602], [4.422, 18.821, 17.497], [3.559, 2.569, 17.59], [0.099, 0.236, 17.641], [1.928, 4.716, 17.331], [3.533, 9.351, 17.434], [0.153, 7.011, 17.484], [1.843, 11.774, 17.438], [3.551, 16.413, 17.52], [0.036, 14.115, 17.494], [1.792, 18.668, 17.482], [2.691, 3.662, 19.656], [4.425, 1.348, 19.652], [0.982, 5.961, 19.647], [2.691, 10.583, 19.651], [4.426, 8.262, 19.652], [0.959, 12.909, 19.647], [2.692, 17.543, 19.622], [4.409, 15.222, 19.641], [0.977, 19.843, 19.615], [1.86, 1.348, 19.659], [3.559, 19.852, 19.623], [0.114, 3.66, 19.658], [1.852, 8.265, 19.66], [3.58, 5.96, 19.643], [0.091, 10.584, 19.65], [1.804, 15.215, 19.634], [3.535, 12.904, 19.655], [0.083, 17.546, 19.621], [0.963, 2.5, 21.739], [2.697, 0.188, 21.739], [4.431, 4.812, 21.739], [0.963, 9.436, 21.739], [2.697, 7.124, 21.739], [4.431, 11.748, 21.739], [0.963, 16.372, 21.739], [2.697, 14.06, 21.739], [4.431, 18.684, 21.739], [3.564, 2.5, 21.739], [0.096, 0.188, 21.739], [1.83, 4.812, 21.739], [3.564, 9.436, 21.739], [0.096, 7.124, 21.739], [1.83, 11.748, 21.739], [3.564, 16.372, 21.739], [0.096, 14.06, 21.739], [1.83, 18.684, 21.739], [2.697, 3.656, 23.821], [4.431, 1.344, 23.821], [0.963, 5.968, 23.821], [2.697, 10.592, 23.821], [4.431, 8.28, 23.821], [0.963, 12.904, 23.821], [2.697, 17.528, 23.821], [4.431, 15.216, 23.821], [0.963, 19.84, 23.821], [1.83, 1.344, 23.821], [3.564, 19.84, 23.821], [0.096, 3.656, 23.821], [1.83, 8.28, 23.821], [3.564, 5.968, 23.821], [0.096, 10.592, 23.821], [1.83, 15.216, 23.821], [3.564, 12.904, 23.821], [0.096, 17.528, 23.821]]}, "notes_on_the_results": {"warnings": ["The ceramic's top, from which the height is taken, is at its highest O, and 0.28 Å above the bare face's. Of the atoms in its outer 1 Å, 6 of 8 O have risen by 0.20 to 0.28 Å, 3 of 4 Mo have risen by 0.19 to 0.36 Å, 2 of 8 O have sunk by 0.29 to 0.30 Å and 1 of 4 Mo has sunk by 0.25 Å.", "The ceramic itself would cleave for less than the work of adhesion, at 1.44 J/m²."]}, "run_times": ["search of a film's placings with PET-MAD (168 atoms): 284 s on 16 vCPUs (AMD EPYC).", "r²SCAN+rVV10 relaxation of a slab in our DFT code (168 atoms): 2,707 s on 60 vCPUs (AMD EPYC).", "r²SCAN+rVV10 relaxation of a slab in our DFT code, 6 runs (72 to 96 atoms): 139 to 1,209 s each on 16 vCPUs (AMD EPYC, Intel Xeon).", "r²SCAN+rVV10 levels of a slab in our DFT code (168 atoms): 427 s on 60 vCPUs (AMD EPYC)."]}